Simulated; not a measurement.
{"formula": "RbEuP4O12", "space_group": "P2_1/c", "property": "orbital make-up of the electronic states", "method": {"name": "r²SCAN, with Löwdin's projections of the states", "program": "our DFT code", "known_error": "In our tests on 61 crystals, our DFT code and VASP agreed within 0.05 eV on a centre and 1 point on a share nine times in ten, but another choice of orbitals often changes a share by 10 to 60% of itself, and typically moves a centre by 0.1 eV, or by 0.3 for an early metal's d and 0.7 for a metal's p."}, "notes": ["Our DFT code projects the states on free atoms' orbitals, made orthogonal by Löwdin's method, and our own script averages over energy, so counts and shares are approximate.", "A shell's centre is the mean energy of the middle 80% of its filled states, over all its element's atoms, and its marks are the means around their 10% and 90% points. Its count includes its share of the bonds, so a formally empty shell has one too.", "What a shell has below the lowest energy that is counted, as in the 2s bands of N, O and F, is left out, so its count can be short.", "Energies are from the valence-band top, and states are counted down to −12 eV, or −17 for Rb 4p. A shell may have gaps between its marks, so its centre is a mean and needn't be a level. Weight in a distant band can pull a mark far out, and the centre too.", "The shares of the highest filled and the lowest empty state are means over any states that are degenerate with them. Those within 0.3 eV can differ, since a flatter band nearby can outweigh that state.", "The rest of the states lies in shells that aren't named, such as most elements' outer s, or in no orbital, as between the atoms. Most metals' empty p shells aren't projected on, so their neighbours' counts and shares take in part of that weight.", "The d shell of Eu is wide enough to take in part of the neighbours' states, so its weight in the filled states can be too high.", "These states are calculated without spin–orbit coupling, which would split Eu 4f and Rb 4p.", "The remaining notes are on the crystal's structure and ground state.", "r²SCAN puts Eu's filled 4f levels too high, which narrows the gap of a compound of divalent Eu or closes it, and its volume can be 5% too small. It also binds trivalent Eu too weakly, by about 0.6 eV for each Eu atom beyond its usual error, in our test against measurement.", "Beside the open 4f shell of trivalent Ce, Eu or Yb, the gap in r²SCAN usually opens at the 4f levels, and was 4 to 8 times too narrow in our tests on five oxides.", "r²SCAN can choose the wrong magnetic order, or give one to a crystal that really has none."], "caution": "The crystal's structure or ground state is in some doubt; see the notes after the results.", "structure": {"cell": {"a": 10.435, "b": 8.991, "c": 12.853, "beta": 124.84}, "sites": [["Rb", "4e", 0.241, 0.0654, 0.044], ["Eu", "4e", 0.316, 0.7264, 0.8156], ["P", "4e", 0.0241, 0.0261, 0.275], ["P", "4e", 0.1983, 0.6054, 0.0212], ["P", "4e", 0.3212, 0.1726, 0.362], ["P", "4e", 0.3843, 0.0943, 0.7397], ["O", "4e", 0.0389, 0.546, 0.8963], ["O", "4e", 0.0676, 0.5838, 0.713], ["O", "4e", 0.1333, 0.5948, 0.3053], ["O", "4e", 0.1531, 0.1562, 0.3385], ["O", "4e", 0.1625, 0.7084, 0.0922], ["O", "4e", 0.2628, 0.0508, 0.5946], ["O", "4e", 0.2749, 0.2081, 0.7522], ["O", "4e", 0.3017, 0.6586, 0.9841], ["O", "4e", 0.3656, 0.0326, 0.3282], ["O", "4e", 0.422, 0.5373, 0.3229], ["O", "4e", 0.4248, 0.2427, 0.4886], ["O", "4e", 0.4837, 0.6788, 0.7455]], "relaxed_in": "r²SCAN", "starting_structure": "a calculated one from the Materials Project"}, "values": {"filled_shells": {"Rb 4p": {"electrons_per_atom": 6.0, "centre_eV": -8.22, "lower_mark_eV": -8.3, "upper_mark_eV": -8.1}, "Eu 5d": {"electrons_per_atom": 1.1, "centre_eV": -3.55, "lower_mark_eV": -6.0, "upper_mark_eV": -1.0}, "Eu 4f": {"electrons_per_atom": 6.1, "centre_eV": -0.73, "lower_mark_eV": -1.5, "upper_mark_eV": -0.1}, "P 3p": {"electrons_per_atom": 1.1, "centre_eV": -5.55, "lower_mark_eV": -9.9, "upper_mark_eV": -1.9}, "O 2p": {"electrons_per_atom": 5.0, "centre_eV": -2.78, "lower_mark_eV": -6.9, "upper_mark_eV": -0.6}}, "shares_within_0.3_eV_of_the_valence_band_top_percent": {"Eu 4f": 52, "O 2p": 46, "the rest": 2}, "shares_within_0.3_eV_of_the_conduction_band_bottom_percent": {"Eu 4f": 91, "O 2p": 7, "the rest": 1}, "shares_of_the_highest_filled_state_percent": {"O 2p": 50, "Eu 4f": 47, "the rest": 2}, "shares_of_the_lowest_empty_state_percent": {"Eu 4f": 93, "O 2p": 5, "the rest": 1}, "other_spins_edge_below_the_valence_band_top_eV": 0.2, "other_spins_edge_above_the_conduction_band_bottom_eV": 3.79, "top_and_bottom_have_opposite_spins": false}, "ground_state": {"method": "r²SCAN", "program": "our DFT code", "energy_above_hull_meV_per_atom": 0, "magnetic_order": "ferromagnetic", "kind_of_order_is_decided_in_this_method": false}, "notes_on_the_results": {"notes": ["The highest energy at which Rb 4p holds most of the states is −8.09 eV, and the next band begins 0.15 eV above that.", "The remaining notes are on the crystal's structure and ground state.", "Its Eu has a moment of about 6 μB, which marks it as trivalent, or nearly so. The real trivalent ion has no moment in its ground state, since its orbital moment, which is left out here, cancels its spin. r²SCAN also puts its one empty majority-spin 4f level at or just above the Fermi level, which closes any real gap or makes it far too narrow.", "The magnetic order is undecided, since the lowest states are too close to rank with confidence."]}, "run_times": {"this_property": ["Our DFT code, r²SCAN single point with density of states (72 atoms, 36 k-points, 252-point k-mesh for the density of states, spin-polarised): 18 min on 16 vCPUs (Intel Xeon)."]}}